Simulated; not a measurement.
{"formula": "Ag3Ga8Al2", "space_group": "C2/m", "property": "optical response and colour of a metal", "method": {"name": "r²SCAN", "program": "dft", "known_error": "In our tests on 21 metals, its reflectance near 633 nm missed the measured one by 4 percentage points in the median, but by 19 to 28 in copper, TiN and AuAl₂, and in an earlier test by 38 in VN."}, "notes": ["The spectrum is that of independent particles, without local fields or spin–orbit coupling. The free electrons' damping isn't calculated, but taken as 0.1 eV. The transitions between bands are smeared by 0.1 eV, and their lifetimes, which would smooth peaks and dips, are left out.", "A reflectance is a flat surface's at normal incidence, and the colour is that of its mirror reflection in daylight. They and ε are means over polarisations. The film is free-standing and has that mean ε, and the sunlight is AM1.5G. The sphere is far smaller than the wavelength, and a value for a range is a mean over photon energy.", "r²SCAN puts the filled d bands of Ag too high, so any transitions from them begin too low, in a true metal by some tenths of an eV.", "The lowest plasmon is taken as the first energy at which ε₁ rises through zero with an ε₂ under 2, or under 5 if that zero is sharp. The strongest peak of energy loss can lie far higher. Over 8 eV ε₁ often grazes zero, so the plasmon can be many eV wide, and another zero could have counted. Its energy hasn't been tested against measurement."], "structure": {"cell": {"a": 12.413, "b": 8.525, "c": 4.48, "beta": 91.25}, "sites": [["Ag", "2a", 0, 0, 0], ["Ag", "4h", 0, 0.2185, 0.5], ["Ga", "4i", 0.1643, 0, 0.5825], ["Ga", "4i", 0.4379, 0, 0.7426], ["Ga", "8j", 0.1524, 0.2218, 0.0652], ["Al", "4i", 0.3251, 0, 0.2319]], "relaxed_in": "r²SCAN", "starting_structure": "a calculated one from the Alexandria database"}, "values": {"unscreened_plasma_energy_of_free_electrons_eV": 5.8, "least_unscreened_plasma_energy_over_polarisations_eV": 5.16, "polarisation_of_plasmon_and_onset": "in the direction in which the crystal conducts best", "lowest_plasmon_eV": 13.44, "interband_onset_eV": null, "reflectance_percent": {"450 nm": 78, "550 nm": 77, "633 nm": 78, "650 nm": 78}, "permittivity_at_633_nm": {"ε1": -28, "ε2": 33}, "interband_ε2": {"0.5 eV": 137, "0.75 eV": 99, "1 eV": 77, "1.25 eV": 64, "1.5 eV": 51, "2 eV": 31, "3 eV": 13, "5 eV": 2.8}, "plasmonic_quality_−ε1/ε2_at_633_nm": 0.85, "colour_CIELAB": {"L*": 91, "a*": 0, "b*": 0, "C*": 0}, "sunlight_absorbed_by_an_opaque_piece_percent": 22, "daylight_through_a_10_nm_film_percent": 11, "width_of_hyperbolic_range_eV": 0.0, "absorption_of_a_small_sphere_in_water_um2_per_um3": {"400 to 700 nm": 7.0, "700 to 1350 nm": 2.1}, "mean_interband_ε2_from_800_to_2500_nm": 82}, "ground_state": {"method": "r²SCAN", "program": "dft", "energy_above_hull_meV_per_atom": 123, "magnetic_order": "none"}, "notes_on_the_results": {"notes": ["The free electrons' plasma energy is 5.80 eV (6.7 at 20° from a, 5.5 along b and 5.2 at 21° from c). The plasmon is given for light polarised in the direction in which the crystal conducts best. With the transitions between bands, the lowest plasmon lies at 13.44 eV, where that polarisation's ε₁ rises through zero and ε₂, with the free electrons' part, is 0.45.", "For light polarised in the direction in which the crystal conducts best, the ε₂ of the transitions between bands is already over 1 at 0.3 eV, the lowest energy that is looked at, so no onset is given. A clear window, in which it stays under 1 just above the plasmon, is looked for only where the plasmon lies under 5 eV.", "At 633 nm, depending on the polarisation, the reflectance runs from 75 to 84%, a contrast of 9 points.", "The absorption of a small sphere of it in water has no strong, clear peak between 0.5 and 5 eV, but rises to 95 μm² per μm³ by 5 eV. The sphere's plasmon needs ε₁ near −3.5 and a small ε₂."]}, "run_times": {"this_property": ["r²SCAN single point with independent-particle optics (13 atoms, 250 k-points, 156 bands, k·p interpolation between the k-points): 55 s on 16 vCPUs (AMD EPYC)."]}}